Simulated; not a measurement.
{"series": "Permittivity and gap: Ruddlesden–Popper A₄Ti₃O₁₀, stress-free", "what_changes": "A", "about": "These values are gathered from the members' own records, and the series may have further members that aren't given here. A pair of members is compared in the methods that have both. The methods disagree on it if two put it in opposite orders, each by more than any stated margin, and it's otherwise too close to tell if one is within that margin. Signs are counted likewise. A percentage is null where the mean size is within the margin. Agreement between methods doesn't show that they're right.", "quantities": [{"quantity": "1000 over the mean static permittivity", "methods_and_checks": ["DFT in VASP at 0 K, in small ordered cells, from structures that the learned potential PET-MAD proposed. Each functional has its own relaxations. A ferroelectric cell's permittivity is that of one frozen domain. So a dopant or strain that makes it more polar can lower it here, and yet raise it at room temperature, by bringing the Curie point nearer. No such permittivity has a check against measurements. Of the checks against measurements that bear on such cells, r²SCAN+rVV10 passed 2 and missed 2, as the members' records say."], "members": [{"member": "Ba", "note": "By formal charges, its ions' shifts give a polarisation in µC/cm² of 15.8 in r²SCAN+rVV10, 15.1 in PBEsol and 9.5 in the LDA. Its own record lists a doubt.", "r²SCAN+rVV10": 22.1, "PBEsol": 19.2, "LDA": 10.3}, {"member": "Ca", "note": "Its own record lists a doubt.", "r²SCAN+rVV10": 8.2, "PBEsol": 6.2, "LDA": 12.3}, {"member": "Sr", "note": "Its own record lists a doubt.", "r²SCAN+rVV10": 5.4, "PBEsol": 2.0, "LDA": 6.7}], "agreement": {"margin": 0.4, "all methods": {"on_each_member's_sign": {"agree": 3, "disagree": 0}, "on_each_pair's_order": {"agree": 2, "disagree": 1}}, "PBEsol against r²SCAN+rVV10": {"on_each_member's_sign": {"agree": 3, "disagree": 0}, "on_each_pair's_order": {"agree": 3, "disagree": 0}, "mean_difference": -2.77, "mean_absolute_difference_as_percent_of_the_mean_size": 23.2, "mean_absolute_difference_in_changes_between_members_as_percent_of_their_mean_size": 8.4}, "LDA against r²SCAN+rVV10": {"on_each_member's_sign": {"agree": 3, "disagree": 0}, "on_each_pair's_order": {"agree": 2, "disagree": 1}, "mean_difference": -2.13, "mean_absolute_difference_as_percent_of_the_mean_size": 48.2, "mean_absolute_difference_in_changes_between_members_as_percent_of_their_mean_size": 95.2}}}, {"quantity": "the permittivity between fields of ±1 MV/cm along the most polarisable axis", "methods_and_checks": ["DFT in VASP at 0 K, in small ordered cells, from structures that the learned potential PET-MAD proposed. Each functional has its own relaxations. Of the checks against measurements that bear on such cells, r²SCAN+rVV10 passed none and missed 1, as the members' records say."], "members": [{"member": "Ba", "note": "The field switches it in every functional. Its own record lists a doubt.", "r²SCAN+rVV10": 243.0, "PBEsol": 241.0, "LDA": 203.0}, {"member": "Ca", "note": "Its own record lists a doubt.", "r²SCAN+rVV10": 123.0, "PBEsol": 132.0, "LDA": 95.5}, {"member": "Sr", "note": "Its own record lists a doubt.", "r²SCAN+rVV10": 147.0, "PBEsol": 172.0, "LDA": 135.0}], "agreement": {"margin": 6.1, "all methods": {"on_each_member's_sign": {"agree": 3, "disagree": 0}, "on_each_pair's_order": {"agree": 3, "disagree": 0}}, "PBEsol against r²SCAN+rVV10": {"on_each_member's_sign": {"agree": 3, "disagree": 0}, "on_each_pair's_order": {"agree": 3, "disagree": 0}, "mean_difference": 10.7, "mean_absolute_difference_as_percent_of_the_mean_size": 7.0, "mean_absolute_difference_in_changes_between_members_as_percent_of_their_mean_size": 22.5}, "LDA against r²SCAN+rVV10": {"on_each_member's_sign": {"agree": 3, "disagree": 0}, "on_each_pair's_order": {"agree": 3, "disagree": 0}, "mean_difference": -26.5, "mean_absolute_difference_as_percent_of_the_mean_size": 15.5, "mean_absolute_difference_in_changes_between_members_as_percent_of_their_mean_size": 23.3}}}, {"quantity": "the gap, in eV", "methods_and_checks": ["DFT in VASP at 0 K, in small ordered cells, from structures that the learned potential PET-MAD proposed. Each functional has its own relaxations, but for the hybrids and any G₀W₀, which are on the r²SCAN+rVV10 structures. Of the checks against measurements that bear on such cells, HSE06 passed 1 and missed none, as the members' records say."], "members": [{"member": "Ba", "note": "Its own record lists a doubt.", "r²SCAN+rVV10": 2.62, "PBEsol": 2.19, "LDA": 1.98, "HSE06": 3.75, "dielectric-dependent hybrid": 3.84}, {"member": "Ca", "note": "Its own record lists a doubt.", "r²SCAN+rVV10": 2.85, "PBEsol": 2.5, "LDA": 2.48, "HSE06": 4.03, "dielectric-dependent hybrid": 4.08}, {"member": "Sr", "note": "Its own record lists a doubt.", "r²SCAN+rVV10": 2.27, "PBEsol": 1.87, "LDA": 1.88, "HSE06": 3.4, "dielectric-dependent hybrid": 3.45}], "agreement": {"margin": 0.02, "all methods": {"on_each_member's_sign": {"agree": 3, "disagree": 0}, "on_each_pair's_order": {"agree": 3, "disagree": 0}}, "PBEsol against r²SCAN+rVV10": {"on_each_member's_sign": {"agree": 3, "disagree": 0}, "on_each_pair's_order": {"agree": 3, "disagree": 0}, "mean_difference": -0.393, "mean_absolute_difference_as_percent_of_the_mean_size": 15.2, "mean_absolute_difference_in_changes_between_members_as_percent_of_their_mean_size": 13.8}, "LDA against r²SCAN+rVV10": {"on_each_member's_sign": {"agree": 3, "disagree": 0}, "on_each_pair's_order": {"agree": 3, "disagree": 0}, "mean_difference": -0.467, "mean_absolute_difference_as_percent_of_the_mean_size": 18.1, "mean_absolute_difference_in_changes_between_members_as_percent_of_their_mean_size": 46.6}, "HSE06 against r²SCAN+rVV10": {"on_each_member's_sign": {"agree": 3, "disagree": 0}, "on_each_pair's_order": {"agree": 3, "disagree": 0}, "mean_difference": 1.15, "mean_absolute_difference_as_percent_of_the_mean_size": 44.4, "mean_absolute_difference_in_changes_between_members_as_percent_of_their_mean_size": 8.6}, "dielectric-dependent hybrid against r²SCAN+rVV10": {"on_each_member's_sign": {"agree": 3, "disagree": 0}, "on_each_pair's_order": {"agree": 3, "disagree": 0}, "mean_difference": 1.21, "mean_absolute_difference_as_percent_of_the_mean_size": 46.9, "mean_absolute_difference_in_changes_between_members_as_percent_of_their_mean_size": 8.6}}}]}